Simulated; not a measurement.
{"formula": "Cu6AlGe", "space_group": "Pmm2", "property": "electron–phonon coupling and superconductivity", "method": {"name": "Harmonic phonons and their coupling to the electrons by linear response in r²SCAN, without spin–orbit coupling, and then the isotropic Eliashberg equations, with an assumed μ* of 0.13, the conventional value (arXiv:cond-mat/9604124), which we take at the phonons' root mean square energy", "program": "dft", "known_error": "In our tests on 39 superconductors it gave 0.3 to 5.5 times the measured transition temperature, and typically 1.3 times, on 20 its λ was typically 1.5 times the value inferred from experiment, and a few metals that hardly superconduct, or don't, got transitions of up to 12 K."}, "notes": ["The mesh of phonons stands for a supercell 12 Å wide. The electrons' smearing of 0.4 eV, with which the phonons were calculated, can hide a weak charge-density wave. For the sums over the Fermi surface, the phonons and their coupling were interpolated onto a much denser mesh.", "A transition temperature of zero means that none was found down to 0.1 K."], "caution": "Some of these results are doubtful; see the notes after them.", "structure": {"cell": {"a": 4.172, "b": 5.197, "c": 4.504}, "sites": [["Cu", "1a", 0, 0, 0], ["Cu", "1d", 0.5, 0.5, 0.3328], ["Cu", "2g", 0, 0.2498, 0.5008], ["Cu", "2h", 0.5, 0.2521, 0.8309], ["Al", "1b", 0, 0.5, 0.9916], ["Ge", "1c", 0.5, 0, 0.3317]], "relaxed_in": "r²SCAN", "starting_structure": "a calculated one from the Open Quantum Materials Database"}, "values": {"electron_phonon_coupling_lambda": 0.29, "lambda_by_the_element_that_moves": {"Cu": 0.22, "Al": 0.03, "Ge": 0.04}, "three_lowest_branches_share_of_lambda_percent": 25, "most_strongly_coupled_share_of_the_zone_that_gives_half_of_lambda_percent": 44, "superconducting_temperature_K": 0.0, "superconducting_temperature_at_other_mu_star_K": {"0.10": 0, "0.16": 0}, "superconducting_temperature_anisotropic_K": 0.0, "sommerfeld_coefficient_with_phonon_enhancement_mJ_per_K2_per_mol_of_formula_units": 6.8, "states_of_both_spins_at_fermi_level_per_eV_per_atom": 0.28, "plasma_energy_eV": 7.3, "root_mean_square_fermi_speed_1e6_m_per_s": 0.95, "coupling_weighted_logarithmic_mean_phonon_energy_meV": 16, "coupling_weighted_root_mean_square_phonon_energy_meV": 20, "lambda_times_mean_square_phonon_energy_meV2": 110, "phonon_energy_below_which_half_of_lambda_lies_meV": 16, "highest_phonon_energy_meV": 39}, "ground_state": {"method": "r²SCAN", "program": "dft", "energy_above_hull_meV_per_atom": 16, "magnetic_order": "none"}, "notes_on_the_results": {"notes": ["With an eighth of the points on the mesh for the Fermi surface, λ comes out 1% lower. The full mesh's density of states is within 3% of the converged one. The phonons' own mesh wasn't refined. The phonons were calculated directly at none of the wavevectors that would double the primitive cell, so an instability there could be missed."]}, "run_times": {"this_property": ["r²SCAN single point, 2 runs (8 atoms): 16 s (96 k-points) and 67 s (882 k-points) on 4 vCPUs (Intel Xeon).", "r²SCAN relaxation (8 atoms, 360 k-points, 5 steps): 14 s on 16 vCPUs (Intel Xeon).", "r²SCAN DFPT electron–phonon coupling with its ground state, Boltzmann resistivity and Eliashberg equations (8 atoms, 9×9×9 k-mesh, 3×3×3 q-mesh, 20×20×20 fine k- and q-mesh): 21 min on 60 vCPUs (Intel Xeon).", "Together these used 21 vCPU-hours."]}}